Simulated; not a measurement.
{"series": "On fluorinated monoclinic HfO₂(-111), with 18.3 F per nm², a compound of Al hands one Cl to one Hf atom, and leaves with one of the surface's halogen atoms", "what_changes": "the ligands that stay", "about": "These values are gathered from the members' own records, and the series may have further members that aren't given here. A pair of members is compared in the methods that have both. The methods disagree on it if two put it in opposite orders, each by more than any stated margin, and it's otherwise too close to tell if one is within that margin. Signs are counted likewise. A percentage is null where the mean size is within the margin. Agreement between methods doesn't show that they're right.", "quantities": [{"quantity": "the largest rise on the whole way from the reactants to the products, any desorption included, in eV", "methods_and_checks": ["A model of a step in thermal atomic layer etching. Materials and reagents are varied systematically, so this pair needn't be a known or workable etch. A star marks what is bound to the surface. Each gas is the one written molecule, though some would condense or form dimers, as those of Al and Ga do strongly. Plane-wave PAW DFT on slabs in the DFT code, with no zero-point terms. A learned potential proposed the structures, r²SCAN+rVV10 converged them, and any other method is a single point on those. This sort missed our check against the temperatures at which chlorosilanes begin to exchange Cl for F on fluoride powders, which tests only an order. Over 14 cases, the path's highest point over the free reagent in r²SCAN+rVV10 put 16 of 22 like pairs (73%) in the measured order, where the mark was 75% and chance gives 50%. No other reagent or sort of surface was tested. Si(CH₃)₄, which doesn't react, lay above SiCl₄ on 5 of the 5 fluorides that have both values, where the mark was 5 of 6. No single step's measured barrier was found. RPBE has no dispersion term, so can put a state that dispersion binds, as it does a large adsorbed molecule, far too high. The methods' agreement is therefore also counted without it. A search with twice the effort and another seed led DFT to a highest saddle or a product over 0.1 eV lower in 8 of 28 repeated cases (by up to 1.19 eV), and to another sort of outcome in 3. On bare oxides alone, it found a lower one in 4 of 7. "], "members": [{"member": "AlCl(CH₃)₂", "note": "F* + AlCl(CH₃)₂ → Cl* + AlF(CH₃)₂. Al goes to a bridging F that isn't bonded to that Hf atom. In r²SCAN+rVV10 this path's own products lie 0.8 eV above the saddle. In r²SCAN+rVV10 another proposed path, which the kept run didn't follow, has a saddle 0.6 eV lower. Once the gas had left, the ligand moved to another atom. It's on the prepared surface, which can rebuild to a lower form. In r²SCAN+rVV10 it is the leaving molecule's desorption (with any later settling of the surface), after the exchange, from the most strongly bound state that a separate search found, into which no path was calculated. Along the path alone it's 1.59 eV. Its own record lists a doubt. ", "r²SCAN+rVV10": 1.85, "HSE06-D3(BJ)": 1.82, "rev-vdW-DF2": 1.46, "RPBE": 0.93, "ωB97M-V": 1.87}, {"member": "AlCl₂(CH₃)", "note": "F* + AlCl₂(CH₃) → Cl* + AlFCl(CH₃). Al goes to a bridging F of the same Hf atom. In r²SCAN+rVV10 this path's own products lie 0.4 eV above the saddle. No path was converged up to one of its minima, so a higher saddle may lie there. In r²SCAN+rVV10 another proposed path, which wasn't followed, has a saddle 0.7 eV lower. It's on the prepared surface, which can rebuild to a lower form. Its rise runs up to a product that has a lower form."}, {"member": "AlCl₃", "note": "F* + AlCl₃ → Cl* + AlFCl₂. Al goes to a bridging F of the same Hf atom. The path was followed only to where the leaving halogen is still bonded to the surface, so a saddle may follow, and the rise may be larger. It's on the prepared surface, which can rebuild to a lower form. In r²SCAN+rVV10 it is the leaving molecule's desorption (with any later settling of the surface), after the exchange, from the most strongly bound state that a separate search found, into which no path was calculated. Along the path alone it's 1.64 eV. No saddle was found on its path. Its own record lists a doubt.", "r²SCAN+rVV10": 2.0, "HSE06-D3(BJ)": 2.01, "rev-vdW-DF2": 1.59, "RPBE": 0.47, "ωB97M-V": 2.01}], "agreement": {"margin": 0.03, "all methods but RPBE": {"on_each_member's_sign": {"agree": 2, "disagree": 0}, "on_each_pair's_order": {"agree": 1, "disagree": 0}}, "all methods": {"on_each_member's_sign": {"agree": 2, "disagree": 0}, "on_each_pair's_order": {"agree": 0, "disagree": 1}}, "HSE06-D3(BJ) against r²SCAN+rVV10": {"on_each_member's_sign": {"agree": 2, "disagree": 0}, "on_each_pair's_order": {"agree": 1, "disagree": 0}, "mean_difference": -0.01, "mean_absolute_difference_as_percent_of_the_mean_size": 1.0, "mean_absolute_difference_in_changes_between_members_as_percent_of_their_mean_size": 26.7}, "rev-vdW-DF2 against r²SCAN+rVV10": {"on_each_member's_sign": {"agree": 2, "disagree": 0}, "on_each_pair's_order": {"agree": 1, "disagree": 0}, "mean_difference": -0.4, "mean_absolute_difference_as_percent_of_the_mean_size": 20.8, "mean_absolute_difference_in_changes_between_members_as_percent_of_their_mean_size": 13.3}, "ωB97M-V against r²SCAN+rVV10": {"on_each_member's_sign": {"agree": 2, "disagree": 0}, "on_each_pair's_order": {"agree": 1, "disagree": 0}, "mean_difference": 0.015, "mean_absolute_difference_as_percent_of_the_mean_size": 0.8, "mean_absolute_difference_in_changes_between_members_as_percent_of_their_mean_size": 6.7}, "RPBE against r²SCAN+rVV10": {"on_each_member's_sign": {"agree": 2, "disagree": 0}, "on_each_pair's_order": {"agree": 0, "disagree": 1}, "mean_difference": -1.23, "mean_absolute_difference_as_percent_of_the_mean_size": 63.6, "mean_absolute_difference_in_changes_between_members_as_percent_of_their_mean_size": 406.7}}}, {"quantity": "the adsorption energy, in eV", "methods_and_checks": ["A model of a step in thermal atomic layer etching. Materials and reagents are varied systematically, so this pair needn't be a known or workable etch. A star marks what is bound to the surface. Each gas is the one written molecule, though some would condense or form dimers, as those of Al and Ga do strongly. Plane-wave PAW DFT on slabs in the DFT code, with no zero-point terms. A learned potential proposed the structures, r²SCAN+rVV10 converged them, and any other method is a single point on those. This sort missed our check against the temperatures at which chlorosilanes begin to exchange Cl for F on fluoride powders, which tests only an order. Over 14 cases, the path's highest point over the free reagent in r²SCAN+rVV10 put 16 of 22 like pairs (73%) in the measured order, where the mark was 75% and chance gives 50%. No other reagent or sort of surface was tested. Si(CH₃)₄, which doesn't react, lay above SiCl₄ on 5 of the 5 fluorides that have both values, where the mark was 5 of 6. No single step's measured barrier was found. RPBE has no dispersion term, so can put a state that dispersion binds, as it does a large adsorbed molecule, far too high. The methods' agreement is therefore also counted without it. A search with twice the effort and another seed led DFT to a highest saddle or a product over 0.1 eV lower in 8 of 28 repeated cases (by up to 1.19 eV), and to another sort of outcome in 3. On bare oxides alone, it found a lower one in 4 of 7. "], "members": [{"member": "AlCl(CH₃)₂", "note": "F* + AlCl(CH₃)₂ → Cl* + AlF(CH₃)₂. The gas is bound as an adduct, by its Al to the surface's F. Once the gas had left, the ligand moved to another atom. It's on the prepared surface, which can rebuild to a lower form. Its own record lists a doubt.", "r²SCAN+rVV10": -1.47, "HSE06-D3(BJ)": -1.58, "rev-vdW-DF2": -1.16, "RPBE": 0.01, "ωB97M-V": -1.5}, {"member": "AlCl₂(CH₃)", "note": "F* + AlCl₂(CH₃) → Cl* + AlFCl(CH₃). The gas is bound as an adduct, by its Al to the surface's F. It's on the prepared surface, which can rebuild to a lower form. Its own record lists a doubt.", "r²SCAN+rVV10": -1.42, "HSE06-D3(BJ)": -1.54, "rev-vdW-DF2": -1.1, "RPBE": 0.05, "ωB97M-V": -1.44}, {"member": "AlCl₃", "note": "F* + AlCl₃ → Cl* + AlFCl₂. The gas is bound as an adduct, by its Al to the surface's F. It's on the prepared surface, which can rebuild to a lower form. Its own record lists a doubt.", "r²SCAN+rVV10": -1.42, "HSE06-D3(BJ)": -1.51, "rev-vdW-DF2": -1.09, "RPBE": -0.03, "ωB97M-V": -1.46}], "agreement": {"margin": 0.03, "all methods but RPBE": {"on_each_member's_sign": {"agree": 3, "disagree": 0}, "on_each_pair's_order": {"agree": 2, "disagree": 0, "too_close_to_tell": 1}}, "all methods": {"on_each_member's_sign": {"agree": 0, "disagree": 1, "too_close_to_tell": 2}, "on_each_pair's_order": {"agree": 1, "disagree": 1, "too_close_to_tell": 1}}, "HSE06-D3(BJ) against r²SCAN+rVV10": {"on_each_member's_sign": {"agree": 3, "disagree": 0}, "on_each_pair's_order": {"agree": 2, "disagree": 0, "too_close_to_tell": 1}, "mean_difference": -0.107, "mean_absolute_difference_as_percent_of_the_mean_size": 7.4, "mean_absolute_difference_in_changes_between_members_as_percent_of_their_mean_size": 60.0}, "rev-vdW-DF2 against r²SCAN+rVV10": {"on_each_member's_sign": {"agree": 3, "disagree": 0}, "on_each_pair's_order": {"agree": 2, "disagree": 0, "too_close_to_tell": 1}, "mean_difference": 0.32, "mean_absolute_difference_as_percent_of_the_mean_size": 22.3, "mean_absolute_difference_in_changes_between_members_as_percent_of_their_mean_size": 40.0}, "ωB97M-V against r²SCAN+rVV10": {"on_each_member's_sign": {"agree": 3, "disagree": 0}, "on_each_pair's_order": {"agree": 2, "disagree": 0, "too_close_to_tell": 1}, "mean_difference": -0.03, "mean_absolute_difference_as_percent_of_the_mean_size": 2.1, "mean_absolute_difference_in_changes_between_members_as_percent_of_their_mean_size": 40.0}, "RPBE against r²SCAN+rVV10": {"on_each_member's_sign": {"agree": 0, "disagree": 1, "too_close_to_tell": 2}, "on_each_pair's_order": {"agree": 1, "disagree": 1, "too_close_to_tell": 1}, "mean_difference": 1.45, "mean_absolute_difference_as_percent_of_the_mean_size": 100.7, "mean_absolute_difference_in_changes_between_members_as_percent_of_their_mean_size": 180.0}}}, {"quantity": "the reaction energy, in eV", "methods_and_checks": ["A model of a step in thermal atomic layer etching. Materials and reagents are varied systematically, so this pair needn't be a known or workable etch. A star marks what is bound to the surface. Each gas is the one written molecule, though some would condense or form dimers, as those of Al and Ga do strongly. Plane-wave PAW DFT on slabs in the DFT code, with no zero-point terms. A learned potential proposed the structures, r²SCAN+rVV10 converged them, and any other method is a single point on those. This sort missed our check against the temperatures at which chlorosilanes begin to exchange Cl for F on fluoride powders, which tests only an order. Over 14 cases, the path's highest point over the free reagent in r²SCAN+rVV10 put 16 of 22 like pairs (73%) in the measured order, where the mark was 75% and chance gives 50%. No other reagent or sort of surface was tested. Si(CH₃)₄, which doesn't react, lay above SiCl₄ on 5 of the 5 fluorides that have both values, where the mark was 5 of 6. No single step's measured barrier was found. RPBE has no dispersion term, so can put a state that dispersion binds, as it does a large adsorbed molecule, far too high. The methods' agreement is therefore also counted without it. A search with twice the effort and another seed led DFT to a highest saddle or a product over 0.1 eV lower in 8 of 28 repeated cases (by up to 1.19 eV), and to another sort of outcome in 3. On bare oxides alone, it found a lower one in 4 of 7. "], "members": [{"member": "AlCl(CH₃)₂", "note": "F* + AlCl(CH₃)₂ → Cl* + AlF(CH₃)₂. Once the gas had left, the ligand moved to another atom. It's on the prepared surface, which can rebuild to a lower form. Its own record lists a doubt. ", "r²SCAN+rVV10": 0.13, "HSE06-D3(BJ)": 0.01, "rev-vdW-DF2": 0.09, "RPBE": 0.25, "ωB97M-V": 0.11}, {"member": "AlCl₂(CH₃)", "note": "F* + AlCl₂(CH₃) → Cl* + AlFCl(CH₃). It's on the prepared surface, which can rebuild to a lower form. The surface after is in the lowest form that was found with the ligand on that atom, and not the path's own. Its own record lists a doubt.", "r²SCAN+rVV10": 0.19, "rev-vdW-DF2": 0.15, "RPBE": 0.33, "HSE06-D3(BJ)": 0.11, "ωB97M-V": 0.14}, {"member": "AlCl₃", "note": "F* + AlCl₃ → Cl* + AlFCl₂. It's on the prepared surface, which can rebuild to a lower form. Its own record lists a doubt. ", "r²SCAN+rVV10": 0.22, "HSE06-D3(BJ)": 0.12, "rev-vdW-DF2": 0.18, "RPBE": 0.31, "ωB97M-V": 0.2}], "agreement": {"margin": 0.03, "all methods but RPBE": {"on_each_member's_sign": {"agree": 2, "disagree": 0, "too_close_to_tell": 1}, "on_each_pair's_order": {"agree": 1, "disagree": 0, "too_close_to_tell": 2}}, "all methods": {"on_each_member's_sign": {"agree": 2, "disagree": 0, "too_close_to_tell": 1}, "on_each_pair's_order": {"agree": 1, "disagree": 0, "too_close_to_tell": 2}}, "HSE06-D3(BJ) against r²SCAN+rVV10": {"on_each_member's_sign": {"agree": 2, "disagree": 0, "too_close_to_tell": 1}, "on_each_pair's_order": {"agree": 2, "disagree": 0, "too_close_to_tell": 1}, "mean_difference": -0.1, "mean_absolute_difference_as_percent_of_the_mean_size": 55.6, "mean_absolute_difference_in_changes_between_members_as_percent_of_their_mean_size": 44.4}, "rev-vdW-DF2 against r²SCAN+rVV10": {"on_each_member's_sign": {"agree": 3, "disagree": 0}, "on_each_pair's_order": {"agree": 2, "disagree": 0, "too_close_to_tell": 1}, "mean_difference": -0.04, "mean_absolute_difference_as_percent_of_the_mean_size": 22.2, "mean_absolute_difference_in_changes_between_members_as_percent_of_their_mean_size": 0.0}, "ωB97M-V against r²SCAN+rVV10": {"on_each_member's_sign": {"agree": 3, "disagree": 0}, "on_each_pair's_order": {"agree": 1, "disagree": 0, "too_close_to_tell": 2}, "mean_difference": -0.03, "mean_absolute_difference_as_percent_of_the_mean_size": 16.7, "mean_absolute_difference_in_changes_between_members_as_percent_of_their_mean_size": 33.3}, "RPBE against r²SCAN+rVV10": {"on_each_member's_sign": {"agree": 3, "disagree": 0}, "on_each_pair's_order": {"agree": 2, "disagree": 0, "too_close_to_tell": 1}, "mean_difference": 0.117, "mean_absolute_difference_as_percent_of_the_mean_size": 64.8, "mean_absolute_difference_in_changes_between_members_as_percent_of_their_mean_size": 55.6}}}]}